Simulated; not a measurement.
{"formula": "Cs2SiH6", "space_group": "P-3m1", "property": "refractive index and optical absorption", "method": {"name": "r²SCAN by independent particles, moved to HSE06's gap, without excitons, local fields, phonons or spin–orbit coupling", "program": "dft", "known_error": "In our tests on 54 crystals with direct gaps over 1.2 eV, it missed the refractive index measured below the gap by 3% on average, while Abbe numbers were about a quarter too high, and absorption near the edge was often only half the measured."}, "notes": ["The onsets share the error of HSE06's gap. In our tests on 150 semiconductors to which it gave 1 to 4 eV, HSE06 missed the measured gap by 0.3 eV on average, and was up to about 1 eV too narrow in ionic ones.", "The remaining notes are on the crystal's structure and ground state.", "The gap in r²SCAN is typically 20 to 30% too narrow, by our tests."], "structure": {"cell": {"a": 5.831, "c": 4.907}, "sites": [["Cs", "2d", "1/3", "2/3", 0.2758], ["Si", "1a", 0, 0, 0], ["H", "6i", 0.1314, 0.8686, 0.8145]], "relaxed_in": "r²SCAN", "starting_structure": "a calculated one from the Alexandria database"}, "values": {"refractive_index_at_long_wavelengths": 1.81, "electronic_permittivity": 3.28, "refractive_index_at_589_nm": 1.86, "refractive_index_at_589_nm_by_polarisation": {"across c": 1.88, "along c": 1.82}, "birefringence_at_long_wavelengths": 0.054, "birefringence_at_589_nm": 0.063, "abbe_number": 25, "onset_of_direct_absorption_at_1_per_μm_eV": 4.47, "onset_above_band_gap_eV": 1.21, "onset_of_direct_absorption_at_10_per_μm_eV": 4.89, "direct_absorption_at_589_nm_per_μm": 0, "efficiency_of_an_ideal_solar_cell_0.5_μm_thick_by_direct_absorption_percent": 0.1}, "ground_state": {"method": "r²SCAN", "program": "dft", "energy_above_hull_meV_per_atom": 26, "magnetic_order": "none"}, "notes_on_the_results": {"notes": ["Every transition is moved up by 0.49 eV, which makes the least direct gap 3.36 eV, as in HSE06. The band gap in HSE06 is 3.26 eV, and without phonons nothing is absorbed between the two.", "The transition across r²SCAN's least direct gap, at Γ, is forbidden or nearly so: its Kane energy 2|p|²/m is under 0.01 eV. The first transition at that point whose mean Kane energy is 1 eV or more lies 1.41 eV higher.", "Direct absorption that is under 1 per μm, but can still matter in a thick piece, begins at the least direct gap of 3.36 eV.", "Some polarisation reaches 1 per μm at 4.41 eV, and at 4.69 eV all of them do, a spread of 0.28 eV. By axis, it is first reached at 4.41 eV across c and 4.69 eV along c.", "Up to 10 eV, the mean ε₂, smoothed by 0.1 eV, has peaks of 3.9 at 6.5 eV, 3.3 at 8.8 eV and 3.0 at 9.5 eV.", "The remaining notes are on the crystal's structure and ground state.", "The crystal lies 26 meV per atom above another structure of this formula, one built by analogy with a form of Cs₂PtH₆, in space group Fm-3m."]}, "run_times": {"this_property": ["HSE06 single point with band energies (9 atoms, 80 k-points, bands at 4 k-points): 9 s on 16 vCPUs (Intel Xeon).", "r²SCAN single point with independent-particle optics (9 atoms, 150 k-points, 45 bands, k·p interpolation between the k-points): 17 s on 4 vCPUs (Intel Xeon).", "r²SCAN single point with independent-particle optics (9 atoms, 150 k-points, 1 k-point for the optics, 16 empty bands): 6 s on 4 vCPUs (Intel Xeon).", "Together these used 3.9 vCPU-minutes."]}}